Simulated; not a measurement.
{"step": "Al(C2H5)3* + TiBr4* → Al(C2H5)3Br* + TiBr3*", "face": "γ-TiAl(110)", "about": "Part of a network of reactions for the thermal atomic layer deposition of TiAl on itself. The slab was cut from the crystal at rev-vdW-DF2's lattice (a = 2.808, c = 4.064 Å), and is 8.4 Å thick, with its lowest 57% of atoms held and Al outermost. Its indices are those of the usual four-atom cell, whose a is √2 times that one. In rev-vdW-DF2 it had the lowest surface energy, by only 1 to 3%, of 8 endings of 5 low-index faces that aren't polar, each in its smallest cell, at chemical potentials midway between those of the film's equilibria with its two neighbouring solids. In rev-vdW-DF2's tests of this slab with Cl, CO and an adatom, a finer k-mesh than the energies' moved an energy of adsorption by up to 0.02 eV (1.3%), a wider cell (where the site was the same) by 0.02 eV (1.4%), and more held layers by 0.09 eV (6.0%), where the percentages are of those energies' mean size. The film is taken to be this form of the crystal, though it may grow in another, or be amorphous. The clean slab has no moment in rev-vdW-DF2, but r²SCAN+rVV10 has a magnetic state that is 5 meV an atom lower, which isn't used.", "method": "Plane-wave PAW DFT in our DFT code. rev-vdW-DF2 made the structures and vibrations, from starts that learned potentials proposed, and r²SCAN+rVV10, optB88-vdW and RPBE are single points on those structures. optB88-vdW is close kin to rev-vdW-DF2, so their agreement shows little, and RPBE has no dispersion, so it binds large fragments too weakly. A star marks what is adsorbed. Each fragment is alone in its cell on a clean face, where a film that grows is crowded and rough. Energies are electronic, with no zero-point energy unless they say so. The slab is Al64Ti48, with its lowest 64 atoms held, in a cell of 1.83 nm² by 30 Å, with a dipole correction. Its k-mesh is 2×2 shifted for structures and 2×2 shifted for energies, which are extrapolated from a Gaussian smearing of 0.2 eV. Each energy had a search for lower electronic states. rev-vdW-DF2's also tested for a magnet, and the other methods have spin only where it found one. Wavenumbers are with the slab held still, so by the reduced mass the stretch of a bond to one of its atoms is too low, by up to about half where that atom is much the lighter. Reactants and products are each at their lowest found, and apart, from runs that aren't among those timed here. For a metal complex that any cycle doses, a whole silane, H2, O2, O3 and N2O, that is only among the forms in which it lands from the gas. Atoms count as bonded within 1.22 times the sum of their covalent radii plus 0.1 Å, and hollows of different stacking aren't told apart.", "search": "The learned potential PET-MAD began 36 scans and 80 guesses with the bonds half made, and refined the lowest, which it also tried at 24 other places. Another learned potential climbed from 32 copies of the lowest tops. DFT tried 4 of the lowest paths, and a lower one may exist. Moves between sites and conformers are taken to be faster than the step. One calculator jumped between all these structures, which is the likely cause of any warning on its trajectory's energy.", "known_errors": ["Against 15 barriers of small molecules on Ru, Rh, Ir and NiAl, derived from measurements (three are those of functionals that match molecular beams, one of them RPBE), the mean absolute error was 0.41 eV (46% of the mean size) in rev-vdW-DF2, 0.50 (55%) in r²SCAN+rVV10, 0.35 (39%) in optB88-vdW and 0.16 (18%) in RPBE. On average rev-vdW-DF2 put the 7 from the gas 0.56 eV (77%) too low, the 5 splittings on the surface 0.29 eV (31%) too low and the 3 recombinations 0.28 eV (22%) too high. In rev-vdW-DF2, 29 differences between them of over 0.2 eV (0.87 on average) were 58% off, and 86% had the right sign. So rev-vdW-DF2 missed our pass mark (0.2 eV and 25%, with differences under 50% off and 85% right in sign). RPBE met it. Trends between faces are barely tested. No measured case had a halogen, a precursor or a large ligand, or was on Mo or a silicide.", "In all 26 whole reactions that were checked against tabulated enthalpies (of metal halides, carbonyls and RuO₄), all four methods put the way from the gaseous precursor to the film too far uphill, by a mean 1.6 to 1.9 eV a molecule (47% to 57% of the mean size). Their spread doesn't show this error, and how it's shared among the steps is unknown.", "A random 162 steps were searched again on PET-MAD alone, about three times as hard and from another seed. In rev-vdW-DF2 its top was over 0.1 eV lower (about 14% of a typical barrier) in 24, and that much higher in 11. Only 10 of the lower ones were converged saddles that lead to the products, and those were at most 0.5 eV lower.", "As a test of the program alone, VASP made r²SCAN+rVV10 single points on the same structures for 1099 steps of smaller fragments without spin. Its barriers differed from our DFT code's by a mean 0.004 eV (0.6% of their mean size), and by at most 0.03."], "outcome": "The top is a saddle that was converged on DFT's forces, with a negative curvature along its mode. DFT relaxations from its two sides gave the structures before and after it. Those could stop at 0.05 eV/Å, so either may be a shelf and no true minimum. It's the highest point of a path of several stages, not all of which DFT followed.", "top_above_the_reactants_eV": {"rev-vdW-DF2": 0.64, "r²SCAN+rVV10": 0.85, "optB88-vdW": 0.48, "RPBE": 0.38, "range": "0.47 eV, 80% of their mean size (0.37 eV without RPBE)"}, "reaction_energy_eV": {"rev-vdW-DF2": 0.38, "r²SCAN+rVV10": 0.56, "optB88-vdW": 0.23, "RPBE": -0.14, "range": "0.70 eV, 214% of their mean size (0.33 eV without RPBE)", "signs": "differ, but only by RPBE's"}, "rates": {"about": "By transition-state theory, at kT/h over the highest in free energy of the top and the two sides, with no tunnelling, diffusion or count of equivalent paths. Where two fragments meet, a constant is per site, and is to be multiplied by both coverages. The adsorbate's atoms vibrate harmonically on a rigid slab, with imaginary modes and those under 50 cm⁻¹ raised to that, which understates the entropy of what is loosely bound.", "°C": [200, 300, 400], "forward": {"rev-vdW-DF2_zero_point_change_to_the_top_eV": -0.02, "rev-vdW-DF2_prefactor_over_the_top_at_300_°C_per_s": "1.4e+14", "log10_rate_constant_per_s": {"rev-vdW-DF2": [7.5, 8.7, 9.5], "r²SCAN+rVV10": [5.3, 6.8, 7.9], "optB88-vdW": [9.2, 10.1, 10.7], "RPBE": [10.2, 10.9, 11.4], "range": [4.9, 4.1, 3.5], "range_without_RPBE": [3.9, 3.3, 2.8]}}, "backward": {"rev-vdW-DF2_zero_point_change_to_the_top_eV": -0.01, "rev-vdW-DF2_prefactor_over_the_top_at_300_°C_per_s": "3.2e+12", "log10_rate_constant_per_s": {"rev-vdW-DF2": [9.8, 10.3, 10.6], "r²SCAN+rVV10": [9.5, 10.0, 10.4], "optB88-vdW": [9.9, 10.4, 10.7], "RPBE": [7.0, 7.9, 8.6], "range": [2.9, 2.5, 2.1], "range_without_RPBE": [0.4, 0.4, 0.3]}}}, "in_rev-vdW-DF2": {"apart": {"Al(C2H5)3*": "Al to 2 Al and 1 Ti; C to 1 Al (×2)", "TiBr4*": "Ti to 4 Al and 1 Ti; Br to 1 Al (×4)", "Al(C2H5)3Br*": "Br to 1 Al; C to 1 Al", "TiBr3*": "Ti to 4 Al and 1 Ti; Br to 1 Al (×3)"}, "along_the_path": {"before": {"eV_against_the_top_on_the_structures_mesh": -0.29, "parting_Ti23–Br25_Å": 2.68, "forming_Al1–Br25_Å": 2.84, "bonded": "Ti to 4 Al and 1 Ti; Br to 1 Al (×4)"}, "top": {"eV_against_the_top_on_the_structures_mesh": 0.0, "parting_Ti23–Br25_Å": 3.4, "forming_Al1–Br25_Å": 2.77, "bonded": "Ti to 4 Al and 1 Ti; Br to 1 Al (×3); Br to 2 Al"}, "after": {"eV_against_the_top_on_the_structures_mesh": -0.29, "parting_Ti23–Br25_Å": 4.7, "forming_Al1–Br25_Å": 2.58, "bonded": "Ti to 4 Al and 1 Ti; Br to 1 Al (×4)"}}, "at_the_top": {"bonds_to_the_slab_Å": {"Ti23–Ti(s)": [2.73], "Ti23–Al(s)": [2.91, 2.93, 2.98, 3.01], "Br24–Al(s)": [2.56], "Br25–Al(s)": [2.79, 2.89], "Br26–Al(s)": [2.54], "Br27–Al(s)": [2.56]}, "own_bonds_Å": {"Al1–C2": 1.98, "C2–C5": 1.54, "Al1–C9": 1.99, "C9–C12": 1.54, "Al1–C16": 2.02, "C16–C19": 1.53, "Ti23–Br24": 2.56, "Al1–Br25": 2.77, "Ti23–Br26": 2.58, "Ti23–Br27": 2.53}, "bader_charge_e": -1.78, "bader_charges_e": {"Al1": 2.23, "C2": -0.65, "C5": 0.04, "C9": -0.64, "C12": 0.01, "C16": -0.63, "C19": 0.03, "Ti23": 1.12, "Br24": -0.69, "Br25": -0.76, "Br26": -0.69, "Br27": -0.68}, "work_function_eV": {"clean": 4.27, "with_it": 4.62}, "d_band_centre_of_the_bonded_atoms_when_clean_eV": 1.13, "largest_move_of_a_slab_atom_Å": 0.17, "wavenumbers_cm-1": "47i 27 33 38 42 48 53 62 65 65 71 79 81 90 94 97 98 104 108 110 115 129 131 168 189 194 205 208 221 249 267 272 329 469 553 568 619 633 707 870 888 895 905 923 933 975 983 988 1096 1151 1171 1201 1203 1213 1351 1359 1363 1370 1385 1393 1437 1440 1446 1450 1452 1457 2729 2823 2882 2891 2902 2915 2919 2926 2937 2954 2963 2967 2971 2982 2992", "structure_Å": "Al1 0.00 0.00 3.80; C2 -0.89 -0.14 5.56; H3 -0.14 -0.55 6.27; H4 -1.69 -0.90 5.51; C5 -1.45 1.18 6.12; H6 -1.89 1.06 7.12; H7 -2.23 1.59 5.46; H8 -0.66 1.95 6.20; C9 1.24 1.49 3.36; H10 1.06 2.38 3.99; H11 0.99 1.81 2.33; C12 2.72 1.09 3.43; H13 3.03 0.82 4.46; H14 3.40 1.90 3.11; H15 2.94 0.21 2.80; C16 0.54 -1.70 2.86; H17 -0.32 -2.12 2.30; H18 1.29 -1.33 2.12; C19 1.18 -2.79 3.73; H20 2.07 -2.42 4.26; H21 0.47 -3.14 4.50; H22 1.49 -3.68 3.15; Ti23 -3.33 3.82 1.57; Br24 -5.44 2.87 2.66; Br25 -2.32 0.69 2.46; Br26 -3.97 6.13 2.54; Br27 -1.05 4.20 2.61; Ti(s) -3.35 3.83 -1.15; Al(s) -5.74 2.88 0.12; Al(s) -3.27 6.35 0.10; Al(s) -3.48 1.27 -0.01; Al(s) -0.96 4.68 0.10; Al(s) -1.18 -0.30 0.00"}}, "notes": ["Whatever has over nine atoms other than H is in a wider cell than the rest. Each energy is taken against its own cell's clean slab."], "doubts": ["Some of these results are doubtful; see the notes after them."], "notes_on_the_results": {"doubts": ["TiBr3* has a moment, but r²SCAN+rVV10 would make the whole slab a magnet. So that method ran without spin, and its energy includes rev-vdW-DF2's change with spin, of -0.00 eV.", "TiBr3* has a moment in RPBE that differs from rev-vdW-DF2's by over 2 μB, so that energy may include the slab's own magnetism."]}, "run_times": ["a search for a fragment's poses with the learned potential PET-MAD (134 atoms): 4,304 s on 16 vCPUs (Intel Xeon).", "a search for a step's saddles with the learned potential PET-MAD (139 atoms): 6,520 s on 16 vCPUs (AMD EPYC).", "rev-vdW-DF2 search for a saddle and its ends in our DFT code, with the learned potential PET-MAD choosing the steps (139 atoms): 14,910 s on 16 vCPUs (Intel Xeon).", "rev-vdW-DF2 relaxation of a slab in our DFT code (112 atoms): 58 s on 16 vCPUs (AMD EPYC).", "rev-vdW-DF2 single point on a slab in our DFT code, with a search for lower electronic states, 3 runs (112 to 139 atoms): 33 to 612 s each on 16 vCPUs (AMD EPYC).", "r²SCAN+rVV10 single point on a slab in our DFT code, with a search for lower electronic states, 2 runs (112 to 139 atoms): 129 to 221 s each on 16 vCPUs (AMD EPYC).", "optB88-vdW single point on a slab in our DFT code, with a search for lower electronic states, 2 runs (112 to 139 atoms): 51 to 88 s each on 16 vCPUs (AMD EPYC, Intel Xeon).", "RPBE single point on a slab in our DFT code, with a search for lower electronic states, 2 runs (112 to 139 atoms): 51 to 94 s each on 16 vCPUs (AMD EPYC, Intel Xeon).", "searches for saddles and their ends with a learned potential, and not DFT (139 atoms): 38 s on one shared H100.", "rev-vdW-DF2 force constants of an adsorbate by finite differences in our DFT code, 5 runs (139 atoms): 905 to 2,928 s each on 16 vCPUs (AMD EPYC, Intel Xeon)."]}